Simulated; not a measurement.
{"formula": "SrPdPtGa2", "space_group": "P4/nmm", "property": "optical response and colour of a metal", "method": {"name": "r²SCAN", "program": "dft", "known_error": "In our tests on 21 metals, its reflectance near 633 nm missed the measured one by 4 percentage points in the median, but by 19 to 28 in copper, TiN and AuAl₂, and in an earlier test by 38 in VN."}, "notes": ["The spectrum is that of independent particles, without local fields or spin–orbit coupling. The free electrons' damping isn't calculated, but taken as 0.1 eV. The transitions between bands are smeared by 0.1 eV, and their lifetimes, which would smooth peaks and dips, are left out.", "A reflectance is a flat surface's at normal incidence, and the colour is that of its mirror reflection in daylight. They and ε are means over polarisations. The film is free-standing and has that mean ε, and the sunlight is AM1.5G. The sphere is far smaller than the wavelength, and a value for a range is a mean over photon energy.", "The lowest plasmon is taken as the first energy at which ε₁ rises through zero with an ε₂ under 2, or under 5 if that zero is sharp. The strongest peak of energy loss can lie far higher. Over 8 eV ε₁ often grazes zero, so the plasmon can be many eV wide, and another zero could have counted. Its energy hasn't been tested against measurement."], "values": {"unscreened_plasma_energy_of_free_electrons_eV": 4.91, "least_unscreened_plasma_energy_over_polarisations_eV": 3.48, "polarisation_of_plasmon_and_onset": "across c", "lowest_plasmon_eV": 12.09, "interband_onset_eV": null, "reflectance_percent": {"450 nm": 56, "550 nm": 66, "633 nm": 72, "650 nm": 73}, "permittivity_at_633_nm": {"ε1": -12, "ε2": 10}, "interband_ε2": {"0.5 eV": 114, "0.75 eV": 58, "1 eV": 32, "1.25 eV": 24, "1.5 eV": 19, "2 eV": 9.8, "3 eV": 5.5, "5 eV": 4.5}, "plasmonic_quality_−ε1/ε2_at_633_nm": 1.2, "colour_CIELAB": {"L*": 85, "a*": -1, "b*": 9, "C*": 9}, "sunlight_absorbed_by_an_opaque_piece_percent": 29, "daylight_through_a_10_nm_film_percent": 38, "width_of_hyperbolic_range_eV": 0.0, "absorption_of_a_small_sphere_in_water_um2_per_um3": {"400 to 700 nm": 32, "700 to 1350 nm": 3.9}, "mean_interband_ε2_from_800_to_2500_nm": 44}, "structure": {"origin_choice": 2, "cell": {"a": 4.402, "c": 10.247}, "sites": [["Sr", "2c", 0.25, 0.25, 0.2457], ["Pd", "2c", 0.25, 0.25, 0.6283], ["Pt", "2a", 0.75, 0.25, 0], ["Ga", "2b", 0.75, 0.25, 0.5], ["Ga", "2c", 0.25, 0.25, 0.8772]], "relaxed_in": "r²SCAN", "starting_structure": "a calculated one from the Open Quantum Materials Database"}, "ground_state": {"method": "r²SCAN", "program": "dft", "energy_above_hull_meV_per_atom": 62, "magnetic_order": "none"}, "notes_on_the_results": {"notes": ["The free electrons' plasma energy is 4.91 eV (5.5 across c and 3.5 along c). The plasmon is given for light polarised across c, where the crystal conducts best. That polarisation's ε₁ first rises through zero at 4.81 eV, but with an ε₂ of 4.0 that is too damped to count as a plasmon. With such a loss a zero counts only if its width is under a fifth of its energy, and this one's width is more than that energy. The lowest zero that is sharp, or has little loss, is the plasmon at 12.09 eV.", "Up to 8 eV, the mean ε₂ of the transitions between bands has a local peak of 5.2 at 6.0 eV. For light polarised across c, the ε₂ of the transitions between bands is already over 1 at 0.3 eV, the lowest energy that is looked at, so no onset is given. A clear window, in which it stays under 1 just above the plasmon, is looked for only where the plasmon lies under 5 eV.", "The absorption of a small sphere of it in water has no strong, clear peak between 0.5 and 5 eV, but rises to 64 μm² per μm³ by 5 eV. The sphere's plasmon needs ε₁ near −3.5 and a small ε₂.", "From 3.59 eV to 4.81 eV, ε₁ is negative for one polarisation and positive for another, and that is the widest of several such stretches. But to count as hyperbolic it has to be larger in size than ε₂ in both, and no such range is 0.05 eV wide. Within that stretch it comes nearest at 4.19 eV, where ε is −1.1 + 4.3i across c and 1.0 + 4.1i along c.", "The remaining notes are on the crystal's structure and ground state.", "The crystal lies 62 meV per atom above another structure of this formula, one from OQMD in space group P4/nmm too but with its atoms arranged differently."]}, "run_times": {"this_property": ["r²SCAN single point with independent-particle optics (10 atoms, 294 k-points, 147-point k-mesh for the optics, 166 bands, k·p interpolation between the k-points): 3.3 min on 4 vCPUs (Intel Xeon)."]}}